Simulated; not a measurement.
{"formula": "Pd5Ag2Te", "space_group": "I4mm", "property": "band gap", "method": {"name": "HSE06, without phonons or spin–orbit coupling, but for the values that name the coupling", "program": "dft", "known_error": "In our tests HSE06 closed several narrow gaps, of up to 0.3 eV, and an optical one of 0.75 eV. A zero can also be false where the real crystal has a lower symmetry."}, "notes": ["The calculation keeps the crystal's symmetry, so it could miss a gap that needs orbitals or charges to order, or atoms to pair."], "structure": {"cell": {"a": 6.748, "c": 5.821}, "sites": [["Pd", "2a", 0, 0, 0], ["Pd", "8c", 0.2268, 0.2268, 0.3035], ["Ag", "4b", 0, 0.5, 0.0508], ["Te", "2a", 0, 0, 0.5666]], "relaxed_in": "r²SCAN", "starting_structure": "a calculated one from the Alexandria database"}, "values": {"band_gap_eV": 0.0, "band_gap_with_spin_orbit_eV": 0.0}, "ground_state": {"method": "r²SCAN", "program": "dft", "energy_above_hull_meV_per_atom": 33, "band_gap_eV": 0.0, "band_gap_with_spin_orbit_eV": 0.0, "magnetic_order": "none"}, "notes_on_the_results": {"notes": ["When HSE06 is made self-consistent with spin–orbit coupling, there is still no gap."]}, "run_times": {"this_property": ["HSE06 single point with band energies (8 atoms, 5×5×5 k-mesh, bands at 10 k-points): 46 s on 16 vCPUs (AMD EPYC).", "HSE06 single point (8 atoms, 5×5×5 k-mesh): 24 s on 16 vCPUs (AMD EPYC).", "r²SCAN+SOC single point with band energies (8 atoms, 192 k-points, with a search for the band edges over many further k-points): 18 s on 16 vCPUs (AMD EPYC).", "HSE06+SOC single point with band energies (8 atoms, 5×5×5 k-mesh, bands at 2 k-points): 3.3 min on 32 vCPUs (AMD EPYC).", "Together these used 2.1 vCPU-hours."]}}